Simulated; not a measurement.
{"formula": "TiV4W5", "space_group": "P4/mmm", "property": "relaxed structure and formation energy", "method": {"name": "r²SCAN", "program": "our DFT code", "known_error": "On alloys and other crystals with few anions or none in our tests, it missed measured formation enthalpies by 0.05 eV per atom and volumes by 1.5% on average. Its competing phases and elements may have used any of our builds. Put on one zero, their energies agreed within 0.13 meV per atom in nine of ten, but about one magnetic run in fifty ended in another state."}, "notes": ["A learned potential took the relaxation's first steps, and DFT finished it. No distortion of lower symmetry was looked for, except any that an order of spins or orbitals brings, so the crystal may be unstable against one.", "The values with spin–orbit coupling rest on a further run, with no atom moved. All the others leave it out. In our tests on six compounds, our DFT code and VASP differed by 0.01 eV per atom on average in the coupling's effect on the formation energy.", "The hull is built from a list of measured and predicted phases of these elements, in the same method. Most of those were relaxed by a learned potential and then loosely by DFT, which in a few left the potential's cell as it was.", "In our tests the cohesive energies of 22 transition metals missed by 0.4 eV per atom on average, and a compound carries its elements' errors in proportion.", "The states at the Fermi level are averaged over about 0.1 eV.", "A label such as V1 counts that element's sites, in the structure's order.", "The formation energy is relative to ω-Ti (lower in r²SCAN than its usual form), bcc V and bcc W.", "Our list of phases has no other structure of this formula, so none was compared."], "structure": {"cell": {"a": 3.077, "c": 15.534}, "sites": [["Ti", "1a", 0, 0, 0], ["V", "2g", 0, 0, 0.2039], ["V", "2g", 0, 0, 0.4017], ["W", "1d", 0.5, 0.5, 0.5], ["W", "2h", 0.5, 0.5, 0.1081], ["W", "2h", 0.5, 0.5, 0.3033]], "relaxed_in": "r²SCAN", "before_relaxation": {"source": "a calculated one from the Alexandria database", "space_group": "P4/mmm", "cell": {"a": 3.093, "c": 15.627}, "sites": [["Ti", "1a", 0, 0, 0], ["V", "2g", 0, 0, 0.2036], ["V", "2g", 0, 0, 0.4015], ["W", "1d", 0.5, 0.5, 0.5], ["W", "2h", 0.5, 0.5, 0.1073], ["W", "2h", 0.5, 0.5, 0.303]]}}, "values": {"formation_energy_eV_per_atom": -0.035, "energy_above_hull_meV_per_atom": 46, "cohesive_energy_eV_per_atom": 6.36, "band_gap_eV": 0.0, "states_at_fermi_level_per_eV_per_atom": 1.01, "unenhanced_sommerfeld_coefficient_mJ_per_K2_per_mol_of_atoms": 2.38, "density_g_per_cm3": 13.22, "volume_Å3_per_atom": 14.71, "magnetic_order": "none", "formation_energy_with_spin_orbit_eV_per_atom": -0.022, "band_gap_with_spin_orbit_eV": 0.0, "states_at_fermi_level_with_spin_orbit_per_eV_per_atom": 1.0, "dimensions_of_bonding": 3, "is_polar": false, "nearest_neighbours_Å": {"V–W": 2.64, "Ti–W": 2.75}, "neighbours": {"Ti": "8 W at 2.75 Å, 4 Ti at 3.08 Å and 2 V at 3.17 Å", "V1": "8 W (4 at 2.64 and 4 at 2.67 Å), 5 V (1 at 3.07 and 4 at 3.08 Å) and 1 Ti at 3.17 Å", "V2": "8 W at 2.66 Å and 6 V (1 at 3.05, 1 at 3.07 and 4 at 3.08 Å)", "W1": "8 V at 2.66 Å and 6 W (2 at 3.06 and 4 at 3.08 Å)", "W2": "4 V at 2.64 Å, 4 Ti at 2.75 Å and 6 W (1 at 3.03, 4 at 3.08 and 1 at 3.36 Å)", "W3": "8 V (4 at 2.66 and 4 at 2.67 Å) and 6 W (1 at 3.03, 1 at 3.06 and 4 at 3.08 Å)"}, "lowest_mixture_of_other_formulas": [{"formula": "V4W5", "space_group": "C2/m", "share_of_atoms": 0.9, "formation_energy_eV_per_atom": -0.09, "structure_is_from": "OQMD"}, {"formula": "Ti", "share_of_atoms": 0.1}], "energy_above_that_mixture_meV_per_atom": 46}, "notes_on_the_results": {"notes": ["No lower state came from starting with parallel or opposed spins."]}, "run_times": {"relaxation_and_ground_state": ["The learned potential PET-OMat, first guess at the structure, which DFT may not use (10 atoms): 9 s on 4 vCPUs (AMD EPYC).", "Our DFT code, r²SCAN single point, 18 runs (10 atoms): from 9 s (256 k-points, light settings) to 28 s (256 k-points, spin-polarised, light settings) on 4 vCPUs (AMD EPYC), summing to 5.3 min.", "Our DFT code, r²SCAN single point, 2 runs (20 atoms, 128 k-points, spin-polarised, light settings): 13 s each on 16 vCPUs (AMD EPYC).", "Our DFT code, r²SCAN relaxation, 2 runs (10 atoms, 4 steps): 7 s (576 k-points) and 12 s (288 k-points) on 16 vCPUs (AMD EPYC).", "Our DFT code, r²SCAN single point with band energies (10 atoms, 324 k-points, bands at 162 k-points): 9 s on 16 vCPUs (AMD EPYC).", "Our DFT code, r²SCAN single point with density of states (10 atoms, 162 k-points, 1,296-point k-mesh for the density of states): 22 s on 4 vCPUs (AMD EPYC).", "Our DFT code, r²SCAN+SOC single point with density of states (10 atoms, 162 k-points, 1,296-point k-mesh for the density of states): 17 s on 16 vCPUs (AMD EPYC).", "Together these used 42 vCPU-minutes."]}}